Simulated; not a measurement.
{"formula": "CrZn4", "space_group": "I4/m", "property": "relaxed structure and formation energy", "method": {"name": "r²SCAN", "program": "dft", "known_error": "On magnetic metals in our tests, it missed measured formation enthalpies by 0.08 eV per atom and volumes by 2% on average. Its competing phases and elements may have used any of our builds. Put on one zero, their energies agreed within 0.13 meV per atom in nine of ten, but about one magnetic run in fifty ended in another state."}, "notes": ["A learned potential took the relaxation's first steps, and DFT finished it. No distortion of lower symmetry was looked for, except any that an order of spins or orbitals brings, so the crystal may be unstable against one.", "The hull is built from a list of measured and predicted phases of these elements, in the same method. Most of those were relaxed by a learned potential and then loosely by DFT, which in a few left the potential's cell as it was.", "In our tests the cohesive energies of 22 transition metals missed by 0.4 eV per atom on average, and a compound carries its elements' errors in proportion.", "The states at the Fermi level are averaged over about 0.1 eV.", "The formation energy is relative to antiferromagnetic bcc Cr and hcp Zn.", "Our list of phases has no other structure of this formula, so none was compared.", "r²SCAN puts the magnetic metals Cr, Fe and Co too low in energy beside many of their compounds, so one that has been made can seem unstable, most of all where that element is among its competing phases. In our tests, the formation energies of CoSb, Co₂P, Zr₂Co, HfCo₂, FeGe, FeSi and Cr₃Si lay about 0.1 to 0.2 eV per atom above measured ones, but those of Pt's alloys with Cr or Fe (CrPt₃, FePt, FePt₃ and Fe₃Pt) lay about as far below.", "r²SCAN can give a metal moments that are too large, or that the real one lacks, and can choose the wrong order."], "structure": {"cell": {"a": 6.009, "c": 3.977}, "sites": [["Cr", "2a", 0, 0, 0], ["Zn", "8h", 0.2016, 0.412, 0]], "relaxed_in": "r²SCAN", "before_relaxation": {"source": "a calculated one from the Alexandria database", "space_group": "I4/m", "cell": {"a": 6.096, "c": 3.983}, "sites": [["Cr", "2a", 0, 0, 0], ["Zn", "8h", 0.2031, 0.4064, 0]]}}, "values": {"formation_energy_eV_per_atom": 0.027, "energy_above_hull_meV_per_atom": 96, "cohesive_energy_eV_per_atom": 1.85, "band_gap_eV": 0.0, "states_at_fermi_level_per_eV_per_atom": 0.27, "unenhanced_sommerfeld_coefficient_mJ_per_K2_per_mol_of_atoms": 0.64, "density_g_per_cm3": 7.25, "volume_Å3_per_atom": 14.36, "magnetic_order": "ferromagnetic", "kind_of_order_is_decided_in_this_method": true, "net_moment_μB_per_formula_unit": 3.82, "dimensions_of_bonding": 3, "is_polar": false, "nearest_neighbours_Å": {"Zn–Zn": 2.64, "Cr–Zn": 2.73}, "neighbours": {"Cr": "12 Zn (8 at 2.73 and 4 at 2.76 Å) [cuboctahedron]", "Zn": "9 Zn (3 at 2.64, 4 at 2.73 and 2 at 2.84 Å) and 3 Cr (2 at 2.73 and 1 at 2.76 Å) [cuboctahedron]"}, "shortest_distances_of_other_pairs_Å": {"Cr–Cr": 3.98}, "lowest_mixture_of_other_formulas": [{"formula": "CrZn2", "space_group": "P6_3/mmc", "share_of_atoms": 0.6, "formation_energy_eV_per_atom": -0.114, "structure_is_by_analogy": true}, {"formula": "Zn", "share_of_atoms": 0.4}], "energy_above_that_mixture_meV_per_atom": 96}, "run_times": {"relaxation_and_ground_state": ["The learned potential PET-OMat, first guess at the structure, which DFT may not use (5 atoms): 9 s on 4 vCPUs (AMD EPYC).", "r²SCAN single point, 7 runs (spin-polarised): from 11 s (5 atoms, 160 k-points) to 22 s (5 atoms, 1,215 k-points) on 4 vCPUs (Intel Xeon), summing to 99 s.", "r²SCAN single point, 8 runs (spin-polarised): from 4 s (10 atoms, 324 k-points, light settings) to 81 s (20 atoms, 384 k-points) on 16 vCPUs, summing to 2.9 min.", "r²SCAN relaxation, 8 runs (spin-polarised): from 5 s (5 atoms, 500 k-points, 6 steps) to 2.0 min (20 atoms, 384 k-points, 6 steps) on 16 vCPUs, summing to 5.5 min.", "r²SCAN single point with band energies (5 atoms, 1,215 k-points, bands at 411 k-points, spin-polarised): 30 s on 16 vCPUs (Intel Xeon).", "Together these used 2.5 vCPU-hours."]}}